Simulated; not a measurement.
{"formula": "Cs3RbCo2Cl8", "space_group": "P-3m1", "property": "effective masses", "method": {"name": "r²SCAN+U+rVV10 without spin–orbit coupling or phonons, as the bare bands' conductivity masses, averaged over each edge's carriers at 300 K", "program": "The DFT code and BoltzTraP2 26.3.1"}, "notes": ["A carrier's mass is the harmonic mean over directions.", "The distance to the next band is the least at one k-point, among the states within 0.1 eV of the edge.", "The moments are held in their order, which a real crystal may have lost at 300 K. Another order, even of nearly the same energy, can halve or double a heavy mass.", "Values are capped at 50 mₑ. A heavier mass is only rough, and the interpolation's noise can make it far too light.", "These masses can depend strongly on the U, and with the same U two codes differed by a quarter in one of our tests. Real carriers in such a crystal may hop as small polarons, which are left out.", "The remaining notes are on the crystal's structure and ground state.", "In our tests on five chlorides and bromides, the gap in r²SCAN with a U was up to 1.5 eV too narrow.", "r²SCAN+U+rVV10 can choose the wrong magnetic order, or give one to a crystal that really has none."], "caution": "Some of these results are doubtful; see the notes after them.", "values": {"electron_mass_mₑ": 39, "electron_masses_by_direction_mₑ": {"in the ab plane": 33, "along c": "over 50"}, "electron_density_of_states_mass_mₑ": 12, "effective_density_of_conduction_states_at_300_K_per_cm3": 1.1e+21, "conduction_bottom_at": "Γ", "distance_to_the_next_conduction_band_of_its_spin_eV": 0.22, "hole_mass_mₑ": 27, "hole_masses_by_direction_mₑ": {"in the ab plane": 20, "along c": "over 50"}, "hole_density_of_states_mass_mₑ": 16, "effective_density_of_valence_states_at_300_K_per_cm3": 1.7e+21, "valence_top_at": "L", "distance_to_the_next_valence_band_of_its_spin_eV": 0.0}, "structure": {"cell": {"a": 7.493, "c": 9.747}, "sites": [["Cs", "1a", 0, 0, 0], ["Cs", "2d", "1/3", "2/3", 0.3711], ["Rb", "1b", 0, 0, 0.5], ["Co", "2d", "1/3", "2/3", 0.8071], ["Cl", "2d", "1/3", "2/3", 0.0355], ["Cl", "6i", 0.1742, 0.8258, 0.709]], "relaxed_in": "r²SCAN+U+rVV10 (U = 2.3 eV on Co)", "starting_structure": "a calculated one from the Alexandria database"}, "ground_state": {"method": "r²SCAN+U+rVV10", "program": "dft", "energy_above_hull_meV_per_atom": 59, "magnetic_order": "antiferromagnetic", "kind_of_order_is_decided_in_this_method": false}, "notes_on_the_results": {"notes": ["Electrons, whose edge lies at Γ: 33.1 mₑ in the ab plane and 64 along c, with a harmonic mean of 39.5. Their density-of-states mass, with all bands and valleys, is 12.1 mₑ. At the edge's own wavevector, the next band of its spin lies 0.38 eV higher. Among the states within 0.1 eV of the edge, that vertical distance falls to about 0.22 eV.", "Holes, whose edge lies at L: 20.2 mₑ in the ab plane and 82 along c, with a harmonic mean of 27.0. Their density-of-states mass, with all bands and valleys, is 16.4 mₑ. At the edge's own wavevector, the next band of its spin lies 0.10 eV lower. Among the states within 0.1 eV of the edge, that vertical distance falls to zero.", "The remaining notes are on the crystal's structure and ground state.", "The magnetic order is undecided, since the lowest states are too close to rank with confidence.", "The gap depends on the order: in r²SCAN+U+rVV10 and on the same k-points, another state, with a net moment of 6.0 μB per formula unit, has a gap that is 0.09 eV narrower."], "on_the_method": {"known_error": "We have no test on magnets or on bands as narrow as its electrons' and holes', whose masses depend strongly on the functional and the U, and whose real carriers often hop as small polarons."}}, "run_times": {"this_property": ["r²SCAN+U+rVV10 single point with band energies, 4 runs (14 atoms, 100 k-points, spin-polarised): from 27 s (bands at 24 k-points) to 2.4 min (bands at 320 k-points) on 16 vCPUs (Intel Xeon), summing to 5.6 min.", "BoltzTraP2, band interpolation and Boltzmann transport (14 atoms, 14 bands, 32 irreducible k-points): 5 s on 4 vCPUs (AMD EPYC).", "Together these used 90 vCPU-minutes."]}}